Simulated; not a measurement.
{"material": "amorphous SiO₂/largely crystalline HfO₂ with an oxide layer of 50% Ac and 50% Sn", "family": "dipole layers between amorphous silica and largely crystalline hafnia", "design": {"dopant": "Ac", "codopant": "Sn", "share": 50}, "added_cations_1e14_per_cm2": {"Ac": 3.63, "Sn": 3.63}, "method": "Learned potentials made this structure. NEP89 quenched the two films, and PET-MAD relaxed them, and then, with every mass set to 25 u, melted the middle of the stack at 5000 K, held it at 3200 K for 4.5 ps, cooled it to 1400 K in 9 ps and then to 100 K, and relaxed it. r²SCAN at 500 eV (PAW, Γ point, dipole correction) then relaxed it for up to 12 steps, towards 0.12 eV/Å. Atoms tagged 0 stayed where the potentials put them, and those tagged 2 moved as one body. The undoped stacks' and crystalline oxides' values were calculated beforehand in the DFT code, with the same PAW files. A threshold shift is the vacuum step of a blank, which is the same stack with a layer of HfO₂, less this stack's.", "check_against_measurements": "This method missed its check: for six elements, differences between mean shifts were 0.32 V off, where 0.25 was allowed and predicting no change gives 0.44. That supports a large change's direction, and not its size. The other quantities are unchecked. No measured shift was compared for Ac. No measured shift was compared for Sn.", "limits": "There is no silicon channel, gate metal or fixed charge, and the layer was put at the interface by hand. The potentials have no explicit long-range electrostatics. PET-MAD's energies favour large dipoles more than r²SCAN's do, so it probably exaggerates differences between layers. The slab's free faces can set its gap. The melt's height is fixed by an assumed volume for each oxide, which the added thickness mostly repeats.", "note": "This is one small glass. Its step scatters from glass to glass by 0.6 to 1.2 V, depending on the layer, so only the mean of many is a prediction. A state's shares are as the DFT code divides it among the atoms, and another division would give other shares.", "zero_of_the_shifts": "The blank only adds HfO₂ to HfO₂, which should shift nothing, yet its vacuum step lies 0.26 ± 0.05 V from that of the stack with no layer, for an unknown cause. So the zero of these shifts is unsure by about that much, and those from the blank were mostly more negative than the measured ones.", "threshold_shift_of_all_cells_V": {"mean": -0.503, "standard_error": 0.077, "cells": 111, "mean_from_the_stack_with_no_layer": -0.244}, "r2SCAN": {"vacuum_step_hafnia_less_silica_eV": -1.286, "slab_gap_eV": 2.398, "highest_filled_state_shares": {"Si": 0.0, "O": 0.96, "Hf": 0.04, "Sn": 0.0, "Ac": 0.0}, "lowest_empty_state_shares": {"Si": 0.03, "O": 0.59, "Hf": 0.02, "Sn": 0.34, "Ac": 0.01}, "threshold_shift_V": 0.039, "largest_force_left_eV_per_angstrom": 0.756, "dopants": {"Ac": {"effective_coordination_number": 6.6, "oxygen_bond_angstrom": 2.615, "share_of_its_oxygens_on_Si": 0.38, "share_of_its_oxygens_on_Hf": 0.69}, "Sn": {"effective_coordination_number": 5.13, "oxygen_bond_angstrom": 2.076, "share_of_its_oxygens_on_Si": 0.69, "share_of_its_oxygens_on_Hf": 0.19}}, "Si_O_Si_bridges": 37, "oxygens_on_one_Si": 22, "O_O_bonds": 0}, "structure_from_the_learned_potentials": {"cell_angstrom": [10.5, 10.5, 30.0], "elements": "Si O O O O O O Si O Si O O Si O Si Si O O O O O O O Si O Si Si Si O Si O O Si O Si O O O Si Si O O O O O O Si Si O O O O O O Si Si O O O O O Si Si O O O O Si O Si O Si Hf O O Hf O O Hf Hf Hf O O Hf O O Hf O O O O O O Hf Hf O O Hf O O O O O O O O Hf O O Hf O O Hf Hf O O Hf O O O O O O Hf O Hf O O O Hf O O O Hf Hf Hf Hf O O O O O Hf Hf O O O O Sn O O Ac O O O O Sn Ac O O Sn O Ac Sn O Ac", "tags": "1110101010101110100110010101011000111110100101100001110011010011010000012111122211122211212122121112111211122212212212112221211112122121212122221111111111111111111111", "positions_angstrom": [[8.608, 6.871, 11.72], [2.085, 10.233, 11.542], [3.926, 7.73, 17.212], [4.388, 4.452, 6.321], [4.12, 8.713, 10.405], [7.135, 4.186, 6.254], [4.204, 2.906, 14.289], [8.097, 5.47, 6.63], [7.95, 5.861, 12.78], [2.338, 1.19, 6.066], [6.112, 1.524, 10.077], [5.652, 2.505, 7.698], [5.445, 7.852, 9.943], [8.024, 6.369, 10.267], [3.277, 9.045, 17.916], [0.326, 8.301, 8.69], [10.226, 6.974, 11.799], [5.387, 7.601, 8.299], [7.51, 8.94, 7.232], [8.523, 0.294, 10.485], [5.528, 6.485, 10.851], [2.685, 3.723, 8.033], [7.8, 0.941, 7.823], [4.439, 1.306, 13.882], [9.202, 10.196, 5.677], [4.733, 2.087, 10.877], [0.176, 9.542, 6.008], [0.629, 5.712, 15.13], [9.549, 5.746, 5.929], [0.852, 3.164, 11.153], [1.222, 6.832, 16.131], [5.148, 8.707, 6.037], [6.307, 1.23, 8.47], [0.181, 9.492, 7.622], [2.572, 8.856, 10.864], [1.641, 4.544, 11.09], [9.442, 8.524, 9.551], [6.462, 9.103, 18.919], [7.405, 5.135, 9.371], [5.132, 10.328, 6.293], [1.155, 6.325, 13.711], [1.743, 5.409, 6.093], [5.978, 4.854, 8.535], [1.355, 4.267, 15.145], [0.517, 6.892, 7.9], [3.522, 1.939, 9.801], [4.636, 6.266, 17.205], [0.481, 6.482, 6.326], [0.49, 7.967, 5.54], [2.345, 2.781, 5.608], [3.814, 0.568, 5.748], [6.696, 8.93, 9.969], [1.64, 8.52, 9.576], [9.524, 5.692, 15.288], [2.765, 4.144, 6.463], [6.256, 7.944, 6.968], [7.406, 3.907, 10.439], [7.351, 2.964, 12.921], [8.501, 5.274, 8.205], [4.816, 3.637, 11.369], [6.557, 0.323, 5.63], [7.849, 10.387, 6.561], [8.228, 9.201, 10.433], [2.277, 7.655, 11.965], [1.267, 0.123, 5.436], [0.963, 2.393, 9.713], [5.297, 0.058, 7.919], [2.272, 2.344, 8.779], [1.971, 1.234, 7.649], [5.749, 4.013, 7.144], [7.004, 6.656, 6.35], [0.848, 7.628, 12.768], [9.968, 2.136, 24.129], [1.628, 0.305, 20.836], [4.654, 4.215, 20.743], [1.338, 2.037, 19.912], [9.385, 9.938, 19.18], [3.57, 3.884, 24.556], [2.127, 7.383, 23.034], [4.718, 5.633, 24.122], [5.528, 4.206, 15.449], [6.221, 1.77, 18.982], [10.245, 7.525, 19.78], [9.966, 5.635, 24.137], [5.968, 5.634, 22.537], [6.01, 0.382, 24.503], [8.191, 1.117, 19.404], [1.782, 3.97, 20.841], [8.818, 7.386, 24.564], [9.853, 5.144, 17.965], [8.821, 0.392, 24.564], [7.602, 6.088, 18.843], [8.819, 3.884, 24.559], [4.716, 9.13, 24.127], [1.283, 8.914, 20.232], [0.717, 9.128, 22.552], [3.906, 5.143, 16.265], [8.188, 5.701, 16.815], [7.442, 4.133, 20.904], [0.761, 3.886, 24.502], [4.539, 0.334, 20.985], [1.992, 5.726, 18.734], [0.664, 1.06, 15.154], [3.245, 9.132, 22.74], [4.692, 7.085, 20.775], [3.239, 2.266, 19.303], [0.539, 6.746, 17.936], [8.497, 2.136, 22.74], [0.761, 0.385, 24.502], [7.383, 7.385, 23.03], [4.758, 5.681, 18.719], [3.569, 7.383, 24.554], [9.968, 9.134, 24.139], [6.197, 5.663, 20.334], [8.496, 9.137, 22.753], [3.242, 5.633, 22.738], [5.79, 0.905, 16.972], [0.724, 2.134, 22.546], [7.439, 4.008, 16.015], [7.374, 0.312, 20.96], [0.716, 5.638, 22.55], [3.248, 2.132, 22.745], [6.01, 3.89, 24.502], [4.899, 2.161, 20.422], [3.57, 0.381, 24.558], [5.298, 9.068, 20.562], [3.017, 0.618, 14.236], [5.581, 0.746, 14.927], [0.94, 1.467, 18.02], [7.384, 0.386, 23.036], [3.395, 9.022, 19.537], [8.495, 5.636, 22.749], [6.009, 7.38, 24.498], [8.233, 8.164, 19.183], [7.381, 3.886, 23.03], [3.193, 5.607, 20.29], [4.716, 2.133, 24.134], [2.074, 7.279, 20.98], [5.97, 2.14, 22.552], [7.326, 7.419, 20.928], [0.76, 7.385, 24.512], [5.97, 9.129, 22.545], [2.132, 3.883, 23.029], [2.133, 0.382, 23.031], [3.974, 10.376, 17.299], [6.125, 6.199, 16.495], [1.562, 8.874, 18.012], [1.554, 2.377, 12.437], [1.174, 0.481, 13.22], [9.505, 1.152, 13.061], [5.367, 5.169, 13.679], [2.43, 2.444, 16.366], [7.855, 0.736, 17.271], [0.547, 9.0, 13.583], [4.995, 2.649, 16.747], [9.043, 7.743, 17.319], [9.167, 2.934, 14.245], [2.996, 4.745, 12.892], [4.734, 1.213, 12.263], [9.77, 3.324, 11.453], [8.359, 1.931, 11.508], [8.225, 8.452, 11.885], [9.747, 4.822, 20.438], [6.424, 4.792, 12.043], [9.696, 2.422, 19.862], [10.079, 10.238, 16.708]]}, "structure_after_r2SCAN": {"cell_angstrom": [10.5, 10.5, 30.0], "elements": "Si O O O O O O Si O Si O O Si O Si Si O O O O O O O Si O Si Si Si O Si O O Si O Si O O O Si Si O O O O O O Si Si O O O O O O Si Si O O O O O Si Si O O O O Si O Si O Si Hf O O Hf O O Hf Hf Hf O O Hf O O Hf O O O O O O Hf Hf O O Hf O O O O O O O O Hf O O Hf O O Hf Hf O O Hf O O O O O O Hf O Hf O O O Hf O O O Hf Hf Hf Hf O O O O O Hf Hf O O O O Sn O O Ac O O O O Sn Ac O O Sn O Ac Sn O Ac", "tags": "1110101010101110100110010101011000111110100101100001110011010011010000012111122211122211212122121112111211122212212212112221211112122121212122221111111111111111111111", "positions_angstrom": [[8.571, 6.91, 11.669], [1.944, 10.142, 11.504], [4.007, 6.855, 16.967], [4.388, 4.452, 6.321], [4.089, 8.657, 10.442], [7.135, 4.186, 6.254], [4.216, 2.475, 14.099], [8.097, 5.47, 6.63], [7.937, 5.919, 12.764], [2.338, 1.19, 6.066], [6.138, 1.492, 10.089], [5.652, 2.505, 7.698], [5.42, 7.829, 9.946], [7.922, 6.369, 10.258], [3.36, 8.172, 17.697], [0.326, 8.301, 8.69], [10.185, 7.006, 11.678], [5.387, 7.601, 8.299], [7.51, 8.94, 7.232], [8.524, 0.315, 10.392], [5.476, 6.456, 10.892], [2.685, 3.723, 8.033], [7.8, 0.941, 7.823], [4.244, 0.871, 13.711], [9.202, 10.196, 5.677], [4.701, 1.956, 10.862], [0.176, 9.542, 6.008], [0.604, 5.165, 14.756], [9.549, 5.746, 5.929], [0.821, 3.131, 11.1], [0.786, 6.342, 15.857], [5.148, 8.707, 6.037], [6.307, 1.23, 8.47], [0.181, 9.492, 7.622], [2.534, 8.785, 10.868], [1.663, 4.472, 11.061], [9.418, 8.511, 9.527], [6.458, 8.084, 18.641], [7.397, 5.114, 9.343], [5.132, 10.328, 6.293], [1.005, 6.085, 13.492], [1.743, 5.409, 6.093], [5.978, 4.854, 8.535], [1.646, 3.947, 14.789], [0.517, 6.892, 7.9], [3.516, 1.9, 9.77], [4.727, 5.399, 17.006], [0.481, 6.482, 6.326], [0.49, 7.967, 5.54], [2.345, 2.781, 5.608], [3.814, 0.568, 5.748], [6.662, 8.921, 9.985], [1.644, 8.443, 9.572], [9.575, 4.514, 14.8], [2.765, 4.144, 6.463], [6.256, 7.944, 6.968], [7.41, 3.882, 10.434], [7.417, 2.876, 12.969], [8.501, 5.274, 8.205], [4.897, 3.46, 11.43], [6.557, 0.323, 5.63], [7.849, 10.387, 6.561], [8.21, 9.226, 10.382], [2.249, 7.621, 12.011], [1.267, 0.123, 5.436], [0.93, 2.377, 9.661], [5.297, 0.058, 7.919], [2.272, 2.344, 8.779], [1.971, 1.234, 7.649], [5.749, 4.013, 7.144], [7.004, 6.656, 6.35], [0.789, 7.52, 12.734], [9.957, 1.144, 23.871], [1.641, -0.64, 20.578], [4.639, 3.264, 20.494], [1.319, 1.09, 19.664], [9.297, 9.054, 18.752], [3.559, 2.893, 24.297], [2.116, 6.392, 22.776], [4.707, 4.641, 23.864], [5.695, 3.434, 15.145], [6.157, 0.826, 18.744], [10.288, 6.676, 19.467], [9.955, 4.643, 23.879], [5.957, 4.642, 22.279], [5.999, -0.609, 24.245], [8.138, 0.205, 19.131], [1.745, 3.026, 20.54], [8.807, 6.395, 24.306], [10.005, 4.261, 17.636], [8.81, -0.6, 24.305], [7.718, 5.047, 18.659], [8.808, 2.892, 24.301], [4.706, 8.139, 23.869], [1.386, 7.975, 20.016], [0.706, 8.137, 22.294], [4.005, 4.378, 15.984], [8.279, 4.865, 16.716], [7.42, 3.114, 20.651], [0.75, 2.895, 24.244], [4.557, -0.648, 20.743], [2.133, 4.767, 18.319], [0.161, 1.311, 15.012], [3.234, 8.14, 22.482], [4.699, 6.101, 20.549], [3.233, 1.354, 19.078], [0.649, 5.889, 17.753], [8.486, 1.145, 22.482], [0.75, -0.606, 24.244], [7.372, 6.394, 22.772], [4.816, 4.754, 18.487], [3.558, 6.392, 24.296], [9.957, 8.143, 23.881], [6.202, 4.676, 20.116], [8.485, 8.146, 22.495], [3.231, 4.642, 22.48], [5.767, 0.16, 16.695], [0.713, 1.142, 22.288], [7.709, 3.049, 15.684], [7.384, -0.71, 20.665], [0.705, 4.646, 22.292], [3.237, 1.141, 22.487], [6.0, 2.898, 24.244], [4.867, 1.189, 20.22], [3.559, -0.61, 24.3], [5.33, 8.086, 20.319], [2.735, 0.403, 14.204], [5.365, 0.152, 14.653], [1.006, 0.605, 17.738], [7.373, -0.605, 22.777], [3.452, 8.045, 19.317], [8.484, 4.645, 22.491], [5.998, 6.388, 24.24], [8.232, 7.268, 18.94], [7.37, 2.895, 22.772], [3.2, 4.64, 20.019], [4.705, 1.142, 23.876], [2.062, 6.267, 20.7], [5.959, 1.148, 22.294], [7.346, 6.457, 20.659], [0.749, 6.394, 24.254], [5.96, 8.138, 22.287], [2.121, 2.891, 22.771], [2.122, -0.609, 22.773], [4.07, 9.49, 17.098], [6.261, 5.245, 16.381], [1.648, 8.008, 17.79], [1.454, 2.249, 12.344], [0.983, 0.428, 13.091], [9.376, 1.054, 12.839], [5.473, 4.874, 13.712], [2.502, 2.178, 16.344], [7.807, -0.057, 16.956], [0.452, 8.865, 13.636], [5.113, 1.993, 16.548], [8.946, 6.775, 17.05], [9.11, 2.502, 14.279], [3.101, 4.648, 12.838], [4.542, 0.883, 12.096], [9.737, 3.318, 11.39], [8.272, 2.011, 11.323], [8.215, 8.492, 11.851], [9.718, 3.889, 20.216], [6.446, 4.805, 12.026], [9.684, 1.464, 19.578], [10.15, 9.546, 16.434]]}, "run_times": ["melt and quench of 2 cells with the learned potential PET-MAD, 64 runs (166 atoms): 2,729 to 7,114 s each on 4 vCPUs (AMD EPYC, Intel Xeon).", "r²SCAN relaxation, 127 runs (166 atoms): 375 to 3,554 s each on 16 vCPUs (AMD EPYC, Intel Xeon).", "HSE06 single point, 3 runs (166 atoms): 745 to 1,917 s each on 16 vCPUs (AMD EPYC, Intel Xeon)."]}